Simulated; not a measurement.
{"formula": "Y3Pd4Al2", "space_group": "C2/m", "property": "relaxed structure and formation energy", "method": {"name": "r²SCAN", "program": "dft", "known_error": "On alloys and other crystals with few anions or none in our tests, it missed measured formation enthalpies by 0.05 eV per atom and volumes by 1.5% on average. Its competing phases and elements may have used any of our builds. Put on one zero, their energies agreed within 0.13 meV per atom in nine of ten, but about one magnetic run in fifty ended in another state."}, "notes": ["A learned potential took the relaxation's first steps, and DFT finished it. No distortion of lower symmetry was looked for, except any that an order of spins or orbitals brings, so the crystal may be unstable against one.", "The hull is built from a list of measured and predicted phases of these elements, in the same method. Most of those were relaxed by a learned potential and then loosely by DFT, which in a few left the potential's cell as it was.", "In our tests the cohesive energies of 22 transition metals missed by 0.4 eV per atom on average, and a compound carries its elements' errors in proportion.", "The states at the Fermi level are averaged over about 0.1 eV.", "A label such as Y1 counts that element's sites, in the structure's order.", "The formation energy is relative to hcp Y (ferromagnetic in r²SCAN, unlike the real metal; the moments lower that metal by about 40 meV per Y atom), fcc Pd (ferromagnetic in r²SCAN, unlike the real metal; the moments lower that metal by about 10 meV per Pd atom) and fcc Al.", "Our list of phases has no other structure of this formula, so none was compared."], "structure": {"cell": {"a": 9.948, "b": 4.254, "c": 8.708, "beta": 96.38}, "sites": [["Y", "2a", 0, 0, 0], ["Y", "4i", 0.3755, 0, 0.6148], ["Pd", "4i", 0.0874, 0, 0.6361], ["Pd", "4i", 0.2826, 0, 0.9086], ["Al", "4i", 0.3236, 0, 0.2091]], "relaxed_in": "r²SCAN", "before_relaxation": {"source": "a calculated one from the Alexandria database", "space_group": "C2/m", "cell": {"a": 10.011, "b": 4.288, "c": 8.734, "beta": 96.66}, "sites": [["Y", "2a", 0, 0, 0], ["Y", "4i", 0.3754, 0, 0.6145], ["Pd", "4i", 0.0869, 0, 0.6366], ["Pd", "4i", 0.2842, 0, 0.9093], ["Al", "4i", 0.3228, 0, 0.2099]]}}, "values": {"formation_energy_eV_per_atom": -0.895, "energy_above_hull_meV_per_atom": 42, "cohesive_energy_eV_per_atom": 4.89, "band_gap_eV": 0.0, "states_at_fermi_level_per_eV_per_atom": 0.54, "unenhanced_sommerfeld_coefficient_mJ_per_K2_per_mol_of_atoms": 1.26, "density_g_per_cm3": 6.77, "volume_Å3_per_atom": 20.35, "magnetic_order": "none", "dimensions_of_bonding": 3, "is_polar": false, "nearest_neighbours_Å": {"Pd–Al": 2.54, "Y–Pd": 2.81}, "neighbours": {"Y1": "8 Pd (2 at 3.01, 4 at 3.07 and 2 at 3.38 Å) and 6 Al (4 at 3.41 and 2 at 3.52 Å)", "Y2": "6 Pd at 2.81 to 3.10 Å, 4 Al (1 at 3.21, 2 at 3.39 and 1 at 3.51 Å) and 3 Y (1 at 3.35 and 2 at 3.70 Å)", "Pd1": "2 Al at 2.62 Å, 2 Pd at 2.78 and 2.89 Å and 6 Y at 2.89 to 3.38 Å", "Pd2": "3 Al (2 at 2.54 and 1 at 2.60 Å), 3 Pd (2 at 2.78 and 1 at 2.89 Å) and 4 Y (1 at 2.81, 1 at 3.01 and 2 at 3.07 Å)", "Al": "5 Pd (2 at 2.54, 1 at 2.60 and 2 at 2.62 Å) and 7 Y at 3.21 to 3.52 Å [distorted icosahedron]"}, "lowest_mixture_of_other_formulas": [{"formula": "YPd2Al", "space_group": "P6_3/mmc", "share_of_atoms": 0.444, "formation_energy_eV_per_atom": -0.962, "structure_is_from": "the Materials Project"}, {"formula": "YPdAl", "space_group": "Pnma", "share_of_atoms": 0.333, "formation_energy_eV_per_atom": -0.916, "structure_is_from": "the Materials Project"}, {"formula": "YPd", "space_group": "Cmcm", "share_of_atoms": 0.222, "formation_energy_eV_per_atom": -0.921, "structure_is_from": "the Materials Project"}], "energy_above_that_mixture_meV_per_atom": 42}, "notes_on_the_results": {"notes": ["No lower state came from starting with parallel or opposed spins."]}, "run_times": {"relaxation_and_ground_state": ["The learned potential PET-MAD, first guess at the structure, which DFT may not use (9 atoms): 11 s on 4 vCPUs (AMD EPYC).", "r²SCAN single point, 3 runs (9 atoms): from 12 s (192 k-points, light settings) to 22 s (60 k-points, spin-polarised) on 4 vCPUs (AMD EPYC), summing to 48 s.", "r²SCAN single point, 9 runs: from 8 s (9 atoms, 200 k-points, spin-polarised, light settings) to 17 s (18 atoms, 96 k-points, spin-polarised, light settings) on 16 vCPUs (AMD EPYC), summing to 1.8 min.", "r²SCAN relaxation, 2 runs (9 atoms): 17 s (243 k-points, 6 steps) and 17 s (480 k-points, 4 steps) on 16 vCPUs (AMD EPYC).", "r²SCAN single point with band energies (9 atoms, 288 k-points, bands at 347 k-points): 15 s on 16 vCPUs (AMD EPYC).", "Together these used 45 vCPU-minutes."]}}